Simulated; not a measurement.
{"formula": "Eu9MgB20O41S2", "space_group": "P6_3/m", "property": "relaxed structure and ground state", "method": {"name": "r²SCAN+D3", "program": "dft", "in_general": "The crystal is relaxed with density functional theory in a plane-wave PAW code, using r²SCAN+D3, with spin. That is r²SCAN, a meta-GGA functional, with the D3(BJ) correction for dispersion forces. DFT starts from a learned potential's guess (PET-MAD or PET-OMat) where that lies near the starting structure, and from the starting structure too where the guess goes far. A few collinear magnetic orders are tried wherever a moment survives, and the relaxation keeps the starting symmetry unless such an order lowers it. All this is at 0 K, for perfectly ordered crystals, without zero-point energy, spin–orbit coupling or a Hubbard U. D3 adds an attraction between pairs of atoms, whose strength goes by their elements and their numbers of neighbours. It is used with Becke–Johnson damping and without its three-body term. D4 has one, but its pair terms differ too, since they depend on charges and have other fitted numbers. In the binding between layers, chains or molecules, that difference outweighed the triples in about half of 38 crystals that we compared. For some elements the pairs' strength can change abruptly with the number of neighbours, which put steps of up to 75 meV per atom in the energies of their measured crystals as we scaled the cells. Such steps turned up with Cr, Mn, Fe, Co, Ni, Ge, Mo, Tc, Ru, Pd, In, Sn, W, Re, Tl and Pb, though seldom with some of them.", "caveats": ["r²SCAN can make the volume of a compound of divalent Eu 5% too small. It also binds trivalent Eu too weakly, by about 0.6 eV for each Eu atom beyond its usual error, in our test against measurement.", "The ground state's runs didn't search the filling of the open d or f shell, so a state of lower energy, perhaps with a gap, may have been missed."]}, "notes": ["r²SCAN can make the volume of a compound of divalent Eu 5% too small. It also binds trivalent Eu too weakly, by about 0.6 eV for each Eu atom beyond its usual error, in our test against measurement."], "caution": "Some of these results are doubtful; see the notes after them.", "structure": {"cell": {"a": 8.245, "c": 24.943}, "sites": [["Eu", "6h", 0.0842, 0.3153, 0.25], ["Eu", "12i", 0.1079, 0.7689, 0.6017], ["Mg", "2b", 0, 0, 0], ["B", "4f", "1/3", "2/3", 0.5287], ["B", "12i", 0.1363, 0.5014, 0.7], ["B", "12i", 0.1332, 0.7268, 0.0393], ["B", "12i", 0.145, 0.6281, 0.1345], ["O", "4f", "1/3", "2/3", 0.5862], ["O", "6h", 0.4184, 0.392, 0.25], ["O", "12i", 0.0275, 0.3984, 0.6548], ["O", "12i", 0.0782, 0.8524, 0.053], ["O", "12i", 0.1166, 0.5938, 0.0756], ["O", "12i", 0.179, 0.6968, 0.6969], ["O", "12i", 0.1857, 0.4812, 0.1524], ["O", "12i", 0.201, 0.729, 0.5113], ["S", "4e", 0, 0, 0.1808]], "relaxed_in": "r²SCAN+D3", "starting_structure": "a measured one from the Crystallography Open Database", "before_relaxation": {"space_group": "P6_3/m", "cell": {"a": 8.271, "c": 24.919}, "sites": [["Eu", "6h", 0.0898, 0.3155, 0.25], ["Eu", "12i", 0.1081, 0.7729, 0.6038], ["Mg", "2b", 0, 0, 0], ["B", "4f", "1/3", "2/3", 0.5313], ["B", "12i", 0.1357, 0.5019, 0.6999], ["B", "12i", 0.1386, 0.7328, 0.0377], ["B", "12i", 0.1447, 0.628, 0.1318], ["O", "4f", "1/3", "2/3", 0.5886], ["O", "6h", 0.4254, 0.3911, 0.25], ["O", "12i", 0.0259, 0.3968, 0.6538], ["O", "12i", 0.0858, 0.8592, 0.0527], ["O", "12i", 0.1127, 0.5926, 0.0728], ["O", "12i", 0.1796, 0.6971, 0.6939], ["O", "12i", 0.1845, 0.4806, 0.1484], ["O", "12i", 0.2042, 0.734, 0.5132], ["S", "4e", 0, 0, 0.1711]]}}, "values": {"volume_Å3_per_atom": 10.06, "density_g_per_cm3": 5.27, "formation_energy_eV_per_atom": -2.898, "band_gap_eV": 0.0, "magnetic_order": "ferromagnetic", "net_spin_moment_μB_per_formula_unit": 57.0, "largest_atomic_spin_moment_μB": 6.35}, "measured": ["The calculation began from the structure of COD 4127432 (Chi et al., Journal of the American Chemical Society, 2019, doi:10.1021/jacs.9b04627)."], "notes_on_the_results": {"notes": ["Relaxed Eu₉MgB₂₀O₄₁S₂: space group P6_3/m, 146 atoms in the primitive cell, 10.06 Å³ per atom, 5.27 g/cm³", "Neighbours: Eu1 has 6 O (3 at 2.50, 2 at 2.71 and 1 at 2.77 Å) and 2 S at 2.90 Å [3 more O at 3.37 to 3.43 Å]. Eu2 has 8 O at 2.37 to 2.69 Å and 1 S at 3.16 Å [2 more O at 3.08 to 3.25 Å]. Mg has 6 O at 2.10 Å [MgO₆ octahedron, angles 85 to 95°]. B1, B2 and B4 have 4 O at 1.42 to 1.49 Å. B3 has 3 O (1 at 1.37 and 2 at 1.38 Å). O1 has 1 B at 1.43 Å and 3 Eu at 2.42 Å. O2, O6 and O7 have 2 B at 1.46 to 1.49 Å (113 to 126° apart) and 2 Eu at 2.50 to 2.77 Å. O3 and O8 have 2 B at 1.38 to 1.48 Å (129 to 131° apart) and 1 Eu at 2.37 to 2.46 Å. O4 has 1 B at 1.37 Å, 1 Mg at 2.10 Å and 2 Eu at 2.45 and 2.54 Å. O5 has 2 B at 1.38 and 1.49 Å (124° apart) and 1 Eu at 2.69 Å. S has 6 Eu (3 at 2.90 and 3 at 3.16 Å). The shortest Eu–B distance is 2.98 Å, Eu–Mg 3.54 Å and Eu–Eu 3.95 Å.", "DFT ends in this structure both from the starting structure and from a learned potential's guess.", "Formation energy: −2.898 eV per atom, from distorted bcc Eu (space group Cmme, antiferromagnetic in r²SCAN+D3), hcp Mg (space group P6_3/mmc), α-rhombohedral B (space group R-3m), O₂ molecules and orthorhombic S₈ (space group Fddd).", "A moment of about 6 μB marks Eu as trivalent, or nearly so. The real trivalent ion has no moment in its ground state, since its orbital moment, which is left out here, cancels its spin. r²SCAN+D3 also puts its one empty majority-spin 4f level at or just above the Fermi level, which closes any real gap or makes it far too narrow.", "Magnetism: undecided, since a doubled cell would be over our limit of 160 atoms, and so no order that alternates from cell to cell was tried. The results here are for the lowest order that was found without doubling the cell, which is ferromagnetic, with a net moment of 57.00 μB per formula unit (μ₀M = 0.905 T). There too, the lowest states are too close to rank with confidence. The pairs that S bridges at over 140° are Eu–S–Eu at 5.96 Å (159°). The moments within atomic spheres, whose radii are about 0.4 of each atom's shortest bond and so grow with it, are Eu1 6.35, Eu2 6.18, O1 −0.04, S −0.12 μB.", "This is the lowest state found from 77 collinear starts. On the structure relaxed from parallel spins, rougher runs with fewer k-points give the states these energies in meV per Eu, by the share of pairs that are opposed: parallel, 0; none of Eu1–Eu2 at 3.95 Å, all of Eu2–Eu2 at 5.64 Å, none of Eu1–Eu2 at 5.96 Å and none of Eu2–Eu2 at 7.40 Å, +0.1; 1/4 of Eu1–Eu2 at 3.95 Å, half of Eu2–Eu2 at 5.64 Å, 1/4 of Eu1–Eu2 at 5.96 Å and half of Eu2–Eu2 at 7.40 Å, +0.6; all of Eu1–Eu2 at 3.95 Å, none of Eu2–Eu2 at 5.64 Å, all of Eu1–Eu2 at 5.96 Å and none of Eu2–Eu2 at 7.40 Å, +2.1. With the full k-points, and relaxed only where that promised a gain, the best other state lies 0.1 meV per Eu higher. The list leaves out further states, from +1.1 up.", "Band gap (r²SCAN+D3): none, or under 0.05 eV. Its Fermi level lies less than 0.1 eV above a gap of about 0.4 eV, with 6 electrons between them for every 146 atoms, and less than 0.1 eV below a gap of about 2.9 eV, with 12 holes between them for every 146 atoms. The density of states at the Fermi level, averaged over about 0.1 eV, is 0.57 per eV per atom. Its spin polarisation is 100%, in favour of the majority spin. It is a half-metal: the minority spin has a gap of 4.49 eV, with the Fermi level 0.88 eV above the gap's lower edge. But r²SCAN puts europium's filled 4f states too high, which often closes a gap, and makes what is said of the two spins unreliable. The electrons here nearly fill whole bands, so the real crystal may well be a semiconductor."], "on_the_method": {"caveats": ["A moment of about 6 μB marks Eu as trivalent, or nearly so. The real trivalent ion has no moment in its ground state, since its orbital moment, which is left out here, cancels its spin. r²SCAN+D3 also puts its one empty majority-spin 4f level at or just above the Fermi level, which closes any real gap or makes it far too narrow.", "The density of states at the Fermi level, averaged over about 0.1 eV, is 0.57 per eV per atom. Its spin polarisation is 100%, in favour of the majority spin. It is a half-metal: the minority spin has a gap of 4.49 eV, with the Fermi level 0.88 eV above the gap's lower edge. But r²SCAN puts europium's filled 4f states too high, which often closes a gap, and makes what is said of the two spins unreliable."]}}, "run_times": {"this_calculation": ["The learned potential PET-OMat, first guess at the structure, which DFT may not use (146 atoms): 31 s on 4 vCPUs (AMD EPYC).", "r²SCAN+D3 single point, 83 runs (146 atoms, spin-polarised): from 44 s (9 k-points) to 23 min (32 k-points, light settings) on 16 vCPUs, summing to 9.2 h.", "r²SCAN+D3 relaxation, 2 runs (146 atoms, spin-polarised): 5.4 min (50 k-points, 7 steps) and 6.5 min (32 k-points, 6 steps) on 16 vCPUs.", "r²SCAN+D3 single point with band energies, 2 runs (146 atoms, 72 k-points, spin-polarised): 7.0 min (bands at 25 k-points) and 7.4 min (bands at 48 k-points) on 16 vCPUs.", "s-dftd3, D3 dispersion energies at several volumes (146 atoms): 2 s on 4 vCPUs (AMD EPYC).", "Together these used 154 vCPU-hours."]}}